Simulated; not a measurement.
{"formula": "Sr2AuAl3", "space_group": "Fmmm", "property": "electric field gradients and quadrupole couplings", "method": {"name": "r²SCAN", "program": "dft", "known_error": "These runs use's own PAW data, which differ from the ground state's."}, "notes": ["The gradients are for atoms at rest. Vzz is the tensor's principal value of largest size. A coupling is the size of eQVzz/h, for the isotope's tabulated quadrupole moment Q (Stone, IAEA, INDC(NDS)-0833, 2021). A site's number counts its element's sites in the structure's order.", "Spin–orbit coupling is left out, which can move the gradients at and beside Au. In our tests it moved some heavy elements' by next to nothing, and Bi's in Bi₂Se₃ by over half."], "values": {"sites": {"Sr1": {"Vzz_1e21_V_per_m2": -1.45, "asymmetry": 0.05, "isotope": "87Sr", "quadrupole_coupling_size_MHz": 10.7, "highest_NQR_line_MHz": 1.78}, "Sr2": {"Vzz_1e21_V_per_m2": -0.82, "asymmetry": 0.43, "isotope": "87Sr", "quadrupole_coupling_size_MHz": 6.04, "highest_NQR_line_MHz": 0.992}, "Au": {"Vzz_1e21_V_per_m2": 46.0, "asymmetry": 0.04, "Vzz_axis": "along a", "isotope": "197Au", "quadrupole_coupling_size_MHz": 608, "highest_NQR_line_MHz": 304}, "Al1": {"Vzz_1e21_V_per_m2": 2.83, "asymmetry": 0.15, "isotope": "27Al", "quadrupole_coupling_size_MHz": 10.0, "highest_NQR_line_MHz": 2.99}, "Al2": {"Vzz_1e21_V_per_m2": 3.31, "asymmetry": 0.12, "isotope": "27Al", "quadrupole_coupling_size_MHz": 11.7, "highest_NQR_line_MHz": 3.51}}}, "structure": {"cell": {"a": 8.872, "b": 9.139, "c": 15.811}, "sites": [["Sr", "8f", 0.25, 0.25, 0.25], ["Sr", "8g", 0.2414, 0, 0], ["Au", "8i", 0, 0, 0.1666], ["Al", "8i", 0, 0, 0.3313], ["Al", "16m", 0, 0.2493, 0.0847]], "relaxed_in": "r²SCAN", "starting_structure": "a calculated one from the Alexandria database"}, "ground_state": {"method": "r²SCAN", "program": "dft", "energy_above_hull_meV_per_atom": 64, "magnetic_order": "none"}, "notes_on_the_results": {"notes": ["By Löwdin's projections in the DFT code, Au's d orbitals hold 9.62 electrons, and dxy + dx²−y² − (dxz + dyz)/2 − dz² is −0.07, with z along the axis of Vzz. These counts move charge from anions to cations, so they compare only between sites with like neighbours, and to about 0.03 electron. A positive imbalance makes Vzz more positive, but uneven p orbitals, which aren't counted, often outweigh it.", "The gradient at Au is less sure than the known error says. Those of linear gold(I) were 11 to 38% too small, and those of square-planar gold(III) up to 1.9 mm/s off, most of all where the measured one is near zero.", "At Sr1, Sr2, Al1 and Al2, a coarser mesh of k-points may change the gradient by up to a quarter, or by 0.04 × 10²¹ V/m² where it is small."]}, "run_times": {"this_property": ["r²SCAN single point with electric field gradients (12 atoms, 600 k-points): 52 s on 4 vCPUs (Intel Xeon).", "r²SCAN single point with electric field gradients on a coarser k-mesh as a check (12 atoms, 288 k-points): 25 s on 4 vCPUs (Intel Xeon).", "r²SCAN single point (12 atoms, 288 k-points): 10 s on 16 vCPUs (AMD EPYC).", "Together these used 7.8 vCPU-minutes."]}}